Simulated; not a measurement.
{"formula": "MgSnP2", "space_group": "I-42d", "property": "point defect", "of": {"defect": "Sn vacancy"}, "method": {"name": "r²SCAN supercell at one k-point, searched from several starting structures in PBEsol, corrected for its size, and set against HSE06's band edges", "program": "VASP 6.6.1, with our DFT code for the band edges and the permittivity, and pydefect 0.10.1 for the correction", "known_error": "This sort of defect wasn't checked systematically, but donors' levels deeper than 0.1 eV were 0.4 eV from measured ones on average, and anion vacancies' 0.6 eV; formation energies were 0.5 eV off for Schottky and Frenkel pairs, nearly all in halides, and a like calculation of neutral oxygen vacancies was 0.8 eV off."}, "notes": ["Charges from +2 to −4 were calculated, in a supercell of 48 atoms whose images lie 11.0 Å apart. There, at one mean-value k-point, away from Γ, VASP relaxed 44 defect structures with PBEsol, and then, with r²SCAN, the best at each charge that the defect held. A relaxation stops, often at its first step in the second functional, once it is predicted to gain under 4 meV more in the first or 8 meV in the second, and that gain is counted. One that runs out of steps may have up to 50 meV left. The size correction (after Kumagai and Oba) uses a static permittivity of 10.4 to 11.1 by axis.", "The remaining notes are on the crystal's structure and ground state.", "The gap in r²SCAN is typically 20 to 30% too narrow, by our tests."], "caution": "Some of these results are doubtful; see the notes after them.", "structure": {"cell": {"a": 5.901, "c": 11.496}, "sites": [["Mg", "4a", 0, 0, 0], ["Sn", "4b", 0, 0, 0.5], ["P", "8d", 0.2537, 0.25, 0.125]], "relaxed_in": "r²SCAN", "starting_structure": "a calculated one from the Materials Project"}, "values": {"host_band_gap_eV": 2.09, "stable_charges": [2, 1, 0, -2], "further_charges_may_be_stable": true, "transition_levels": [{"charges": "+2/+1", "above_valence_band_eV": 0.49, "below_conduction_band_eV": 1.61}, {"charges": "+1/0", "above_valence_band_eV": 0.59, "below_conduction_band_eV": 1.51}, {"charges": "0/-2", "above_valence_band_eV": 2.04, "below_conduction_band_eV": 0.06}], "formation_energy_with_fermi_level_at_valence_band_top_eV": {"+2": 1.13, "+1": 1.62, "0": 2.2, "-1": 4.32, "-2": 6.28, "-3": 9.04, "-4": 11.14}, "formation_energy_with_fermi_level_in_mid_gap_eV": 2.2, "growth_for_these_energies": {"favours_the_defect": "most", "chemical_potentials_from_elements_at_0_K_eV": {"Sn": -0.04}, "in_equilibrium_with": ["solid Mg₃P₂ from the Materials Project", "solid MgP₄ from the Materials Project"]}, "opposite_growth": {"chemical_potentials_from_elements_at_0_K_eV": {"Sn": 0.0}, "in_equilibrium_with": ["elemental Sn"], "adds_to_formation_energy_eV": 0.04}, "unpaired_electrons": {"+2": 0, "+1": 1, "0": 0, "-2": 0}, "capture_of_a_carrier": {"charge_before": 1, "captures": "electron", "zero_phonon_line_eV": 1.51, "relaxation_energy_eV": 0.55, "mean_phonon_energy_meV": 21, "huang_rhys_factor": 26.2, "classical_barrier_to_nonradiative_capture_eV": 0.42, "emission_peak_if_radiative_eV": 0.96, "emission_width_at_300_K_eV": 0.41}}, "ground_state": {"method": "r²SCAN", "program": "our DFT code", "energy_above_hull_meV_per_atom": 0, "magnetic_order": "none"}, "notes_on_the_results": {"notes": ["Aligned by the mean electrostatic potential, HSE06's valence-band top lies 0.27 eV below r²SCAN's, and its conduction-band bottom 0.06 eV above r²SCAN's, whose gap is 1.76 eV with the supercell's settings. These values leave out spin–orbit coupling, which hardly changes the ground state's gap. Unless it is said below, a deep level stays put while those edges move, so its depth changes by that edge's shift.", "The level (0/−2) takes more than one electron at once, but there the charge −1 lies 0.08 eV higher, so near that a negative U isn't shown.", "At a charge of −2, one P atom nearby moves 2.1 Å, into the empty site, and then has 2 P at 2.21 Å. At a charge of 0, one P atom nearby moves 2.6 Å, into the empty site, and then has 3 P at 2.23 to 2.26 Å. At a charge of +1, with one unpaired electron and 45% of the atoms' spin on one Sn, one P atom nearby moves 2.5 Å, into the empty site, and then has 3 P at 2.24 Å. At a charge of +2, one P atom nearby moves 2.5 Å, into the empty site, and then has 3 P at 2.24 Å.", "At a charge of −4 it or the atoms near it can rearrange, but the best such structure that was found misses being stable by 0.68 eV where it comes nearest: its 4 nearest P (at first 2.52 Å away) move about 0.25 Å inwards.", "At a charge of +1 the defect can capture an electron from the conduction-band bottom, which frees 1.51 eV. The atoms then move, by 5.3 amu^½ Å in mass-weighted distance, and give 0.55 eV to phonons, so the emission peaks at 0.96 eV. Of that relaxation, 0.04 eV is the correction for the cell's size, mostly for the ions' polarisation beyond it. The motion and its forces are only those within the cell. By the forces that set off that motion, the phonons' mean energy is 21 meV, and so the Huang–Rhys factor is 26. That makes the band 0.25 eV wide at half its height in the cold, and 0.41 eV at 300 K. The two states' parabolas cross 0.42 eV up, which is the classical barrier to capture without light. Any error in HSE06's gap passes into these energies. Stiff modes rule the phonons' mean energy, so the Huang–Rhys factor is a lower bound. In our tests in GaN, this method's emission peaks were 0.15 to 0.9 eV too low.", "At a charge of −2 or above, the vacancy's holes can bond the anions around it in many ways. So further starting structures brought those anions together, or moved one towards the empty site. The most promising new structures, if any, were also relaxed in r²SCAN, and count where it finds them clearly lower. A still lower one isn't ruled out. That near the conduction-band bottom, and at so high a charge, (0/−2) may not lie in the gap at all, given the error of the correction for the cell's size.", "With the Fermi level at the conduction-band bottom, Mg on Sn's site and a distant vacancy of Mg together cost 1.8 eV less, so there this vacancy may turn into such a pair.", "At a charge of −3, where it isn't stable, the last carriers may be the band's own, which only so small a cell holds near the defect. The size correction reaches 3.9 eV, so the energy at a charge of −3 and −4 is less sure. The level (0/−2) lies inside r²SCAN's own conduction band, and would leave the gap if it moved with that edge to HSE06's. The charge +1 is stable by only 0.05 eV, which is within this method's error, so it may not be stable at all. At a charge of 0, +1 and +2 it has in effect become P on Sn's site beside a vacancy of P. No barrier to that change was calculated, so a plain vacancy may persist, with other levels. Only the nearest neighbours are listed, so longer bonds may be left out."]}, "run_times": {"this_property": ["Our DFT code, r²SCAN single point (8 atoms, 75 k-points): 9 s on 4 vCPUs (Intel Xeon Platinum 8488C).", "Our DFT code, HSE06 single point with band energies (8 atoms, 75 k-points, bands at 3 k-points): 26 s on 16 vCPUs (AMD EPYC).", "Our DFT code, r²SCAN single point with band energies (8 atoms, 5×5×5 k-mesh, bands at 4 k-points): 4 s on 4 vCPUs (AMD EPYC 9R45).", "Our DFT code, r²SCAN DFPT Γ-point phonons, permittivity and Born charges with their ground state (8 atoms, 75 k-points, 7×7×7 k-mesh for the density and further k-points of its own for the field's response): 73 s on 4 vCPUs (Intel Xeon 6975P-C).", "pydefect, finite-size charge corrections, 52 runs: 2 to 3 s each on 4 vCPUs, summing to 1.9 min.", "Its runs, timed or not, include those on the perfect crystal, and any on an element, but not those behind its hull of competing phases."]}}